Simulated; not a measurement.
{"formula": "InGa7As8", "space_group": "F-43m", "property": "electronic permittivity and Born charges", "method": {"name": "HSE06 perturbation theory, with the ions held, on the structure from r²SCAN", "program": "dft", "known_error": "In our tests of HSE06 on 19 crystals without moments, the electronic permittivity was typically 2% from the measured one, and at worst 35% too low."}, "notes": ["The structure's stability wasn't tested in HSE06."], "caution": "Some of these results are doubtful; see the notes after them.", "structure": {"cell": {"a": 11.448}, "sites": [["In", "4a", 0, 0, 0], ["Ga", "4b", 0.5, 0.5, 0.5], ["Ga", "24g", 0.0001, 0.25, 0.25], ["As", "16e", 0.1298, 0.1298, 0.1298], ["As", "16e", 0.625, 0.625, 0.625]], "relaxed_in": "r²SCAN", "starting_structure": "an ordered model of a disordered alloy, made by putting other elements into a structure from the Materials Project or the Crystallography Open Database and relaxing it with the learned potential PET-OMat"}, "values": {"electronic_permittivity": null, "refractive_index": null, "principal_refractive_indices": null, "birefringence": null, "reflectance_below_the_gap": null, "electronic_polarisability_Å3_per_formula_unit": null, "electronic_permittivity_tensor": null, "born_charges_e": null}, "ground_state": {"method": "r²SCAN", "program": "dft", "energy_above_hull_meV_per_atom": 14, "magnetic_order": "none"}, "notes_on_the_results": {"notes": ["The numbers that follow are only as calculated, and are too unsure to count as results. The response to a field didn't converge with the k-points of our usual mesh, and no finer one was run. The DFT code puts the error of ε∞ at 1.9.", "Electronic permittivity ε∞, with the ions held: 11.08. Well below the gap and above the vibrations, the mean gives a refractive index of 3.328.", "Born charges in e, as means over directions: In +2.29, Ga1 +2.21, Ga2 +2.23, As1 −2.27, As2 −2.19.", "Where the gap without exact exchange is narrow or closed, as it is here, HSE06's electronic permittivity can be far off.", "The remaining notes are on the crystal's structure and ground state.", "At its size, the gap in r²SCAN is typically 20 to 40% too narrow, by our tests, and can be under half the real one."]}, "run_times": {"this_property": ["HSE06 single point (16 atoms, 3×3×3 k-mesh): 31 s on 16 vCPUs (AMD EPYC).", "HSE06 DFPT permittivity and Born charges with their ground state (16 atoms, 3×3×3 k-mesh, 6×6×6 k-mesh for the field's response in a reduced basis, 2×2×2 k-mesh for the exact exchange in that response): 11 min on 32 vCPUs (AMD EPYC).", "Together these used 5.9 vCPU-hours."]}}